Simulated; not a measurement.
{"what": "The least recoil energy that knocks Si off a surface, as in sputtering and in the ion step of plasma atomic layer etching", "surface": "Si(111), with one CH₃ on each top Si atom", "kick": "It's given to the Si atom, along the outward normal.", "series": "Other records change the material, its ending, the modifier, its coverage, the kicked atoms or the angle.", "method": "Born–Oppenheimer molecular dynamics in plane-wave PAW DFT, with r²SCAN in VASP, a cutoff of 400 eV and no dipole correction. It has a shifted 2×2 mesh, Gaussian smearing of 0.08 eV, whose free energy it follows, and the PAW files C, H and Si.", "search": "The kicked atoms are given one common velocity, and the rest start still, at 0 K. Velocity Verlet moves them on VASP's forces, with no thermostat and a time step that keeps each move under about 0.1 Å. As bonds stretch, the electrons are solved again from spin-polarised starts, and a lower state is taken. A trial near the threshold then goes back to about where that state became the lower. The energy that it still gains is added to the outward motion of the kicked atoms and their ligands. A trial ends once the leading atom has turned back, or has come clear, with whatever it carries, by 2.5 Å more than the covalent radii's sum and at least 4 Å, or by 0.8 Å less once it's over the whole slab and pulled by under 0.2 eV/Å. One that does neither in 1.6 ps or 700 steps, or that nears the slab's next image, counts as not leaving. One that is clear counts as leaving if it has energy to spare. That is its kinetic energy along the normal, less the binding that remains and the numerical drift of the total energy, of which a hot molecule, or one with atoms that weren't kicked, is charged only its rise's share. The binding comes from the slab and the fragment calculated apart, each neutral and as it stands. Kicks are tried until one that takes it off and one that doesn't lie within 6%. That assumes that a stronger kick never does less, which can fail where the atom runs into others or can take them with it. Where that seemed likely, a weaker kick was tried too.", "limits": "This is one site and one direction, and counts only the first flight. What leaves is taken to be neutral, and the electrons stay in their lowest state that was found. Their total spin is free to change, which a real flight may be too quick for, and would then cost more. There are no vibrations, which would spread the threshold, and no spin–orbit coupling, which would lower it for a heavy open-shell atom. It isn't the ion energy at which sputtering begins, since an ion passes on only part of its energy, and that has to be turned outwards.", "check_against_measurements": "Three thresholds in r²SCAN were checked against electron-beam damage. A threshold's largest part is the energy to free an atom, which was checked by 24 elements' cohesive energies, without zero-point or spin–orbit terms. In r²SCAN those are a mean of 0.36 eV (6%) off, and the differences between elements 0.51 eV (25%), of which 94% have the right sign. The three thresholds meet the marks that were set beforehand, but those differences miss theirs, of 20%, so a comparison between elemental solids is rough. Si's own cohesive energy is 4.67 eV, 0.2% over its sublimation enthalpy at 298 K (CODATA, 1989). Its bonds to other elements weren't checked.", "slab": "C₉H₃₆Si₅₄, over 115 Å². The slab was cut from the bulk crystal, with 3 bilayers and an H-capped back. The lowest bilayer and its H are held. Its lattice is r²SCAN+rVV10's, from our DFT code. Its free atoms were relaxed in r²SCAN in VASP, to a largest force of 0.01 eV/Å.", "threshold_in_r²SCAN": {"eV": 16.1, "between_eV": [15.64, 16.5], "found": "as the middle of those two kicks, to within 2.7%", "the_Si_leaves_just_above_it_as": "Si", "ratio_to_the_frozen_removal_energy": 1.74}, "the_kicked_atoms": {"about": "In r²SCAN, before the kick. Bonds are judged by distance, up to 1.25 times the covalent radii's sum, but none is counted between a compound's cations, and only one for an H on a non-metal.", "kicked_mass_Da": 28.1, "depth_of_the_Si_under_the_highest_atom_Å": 3.09, "bonds_to_the_rest_Å": {"Si–Si": [2.35, 2.36, 2.36, 2.36]}, "in_the_way": "Going straight, a kicked Si would pass 1.52 Å from H 76. They're 3.44 Å apart at rest, and their covalent radii sum to 1.42.", "the_slab's_gap_on_these_k_points_eV": 1.42}, "frozen_removal_energy": {"about": "The energy to take the kicked atoms far away with every atom frozen, theirs and the slab's, as single points on the r²SCAN structure. The slab and the free atoms are each neutral, and each the lowest that a few starting spins led to. The other methods start from r²SCAN's electronic states, and only rVV10 has long-range dispersion. Nothing relaxes, so it's more than a desorption energy.", "eV": {"r²SCAN": 9.21, "r²SCAN+rVV10": 9.38, "PBEsol": 9.19, "RPBE": 8.33, "HSE06": 9.45}, "the_methods": "agree that it costs energy", "spread_eV": 1.12, "spread_%_of_r²SCAN's": 12.2, "moments_in_r²SCAN_μB": {"free Si": 2, "the slab that is left": 1.0}, "note": "A level of the slab's is partly filled, by the smearing or at only some k-points, so its moment isn't an isolated vacancy's."}, "trials_in_r²SCAN": [{"kick_eV": 13.2, "outcome": "the Si turned back", "after_fs": 103, "steps_calculated": 76, "highest_rise_Å": 3.16, "gained_by_changes_of_spin_state_eV": 0.02, "drift_of_the_total_energy_%_of_the_kick": 0.4}, {"kick_eV": 15.64, "outcome": "the Si turned back", "after_fs": 113, "steps_calculated": 85, "highest_rise_Å": 3.98, "gained_by_changes_of_spin_state_eV": 0.03, "drift_of_the_total_energy_%_of_the_kick": 0.4}, {"kick_eV": 16.5, "outcome": "Si leaves", "after_fs": 258, "steps_calculated": 183, "highest_rise_Å": 5.64, "kinetic_energy_along_the_normal_eV": 0.22, "binding_that_remains_eV": 0.15, "spare_eV": 0.13, "gained_by_changes_of_spin_state_eV": 0.03, "drift_of_the_total_energy_%_of_the_kick": -0.4}], "the_slowest_flight_that_left": {"about": "In r²SCAN, after the kick of 16.5 eV. The rise, the kinetic energy and the pull are along the normal, for the centre of mass of the kicked atoms with any ligands that hung on them, less any that have broken away. Their moment is that within the PAW spheres, which hold only part of it.", "columns": ["fs", "rise_Å", "kinetic_energy_eV", "the_cell's_potential_energy_eV", "pull_back_eV_per_Å", "moment_μB"], "rows": [[5.14, 0.54, 15.1, 1.39, 4.06, 0.0], [10.62, 1.07, 12.82, 3.55, 4.37, 0.0], [15.57, 1.52, 10.76, 5.35, 5.09, 0.19], [22.27, 2.05, 7.63, 7.77, 6.2, 0.16], [30.32, 2.59, 5.34, 8.77, 3.83, 0.05], [37.8, 3.0, 3.8, 9.49, 3.53, 0.12], [49.76, 3.54, 2.21, 10.64, 2.36, 0.38], [64.76, 4.04, 1.17, 12.01, 1.99, 0.45], [87.26, 4.5, 0.26, 13.84, 1.68, 0.47], [211.76, 5.02, 0.26, 11.74, -0.25, 0.58], [247.76, 5.51, 0.25, 11.36, 0.21, 0.57]], "hardest_pull_eV_per_Å": 6.33, "at_a_rise_of_Å": 1.96, "as_Si_comes_clear": {"angle_from_the_normal_deg": 42, "kinetic_energy_of_its_sideways_motion_eV": 0.19, "kinetic_energy_of_the_slab_eV": 4.75, "largest_move_of_an_atom_of_the_slab_Å": 2.26}}, "least_energy_of_a_particle_that_could_give_the_kick": {"about": "By the kinematics of one elastic head-on collision, from the r²SCAN threshold. They hold only for one direct hit from behind the atom, as by an electron that has crossed a thin foil, and aren't thresholds for a plasma's ions.", "an_ion_eV": {"He": 36.8, "Ne": 16.5, "Ar": 16.6, "Kr": 21.4, "Xe": 27.7}, "an_electron_keV": 176.0}, "tests_of_the_method": {"The frozen removal energy in r²SCAN on a Γ-centred 3×3 mesh": {"eV": 9.18, "difference_eV": -0.04, "difference_%": -0.4}}, "structure": {"about": "In Å, with atoms counted from 0.", "cell": [[11.531, 0.0, 0.0], [-5.766, 9.986, 0.0], [0.0, 0.0, 24.9]], "symbols": ["Si", "Si", "Si", "Si", "Si", "Si", "Si", "Si", "Si", "Si", "Si", "Si", "Si", "Si", "Si", "Si", "Si", "Si", "Si", "Si", "Si", "Si", "Si", "Si", "Si", "Si", "Si", "Si", "Si", "Si", "Si", "Si", "Si", "Si", "Si", "Si", "Si", "Si", "Si", "Si", "Si", "Si", "Si", "Si", "Si", "Si", "Si", "Si", "Si", "Si", "Si", "Si", "Si", "Si", "H", "H", "H", "H", "H", "H", "H", "H", "H", "C", "H", "H", "H", "C", "H", "H", "H", "C", "H", "H", "H", "C", "H", "H", "H", "C", "H", "H", "H", "C", "H", "H", "H", "C", "H", "H", "H", "C", "H", "H", "H", "C", "H", "H", "H"], "positions": [[1.922, 7.767, 3.496], [5.766, 1.11, 3.496], [3.844, 4.438, 3.496], [5.766, 7.767, 3.496], [9.609, 1.11, 3.496], [7.687, 4.438, 3.496], [-1.922, 7.767, 3.496], [1.922, 1.11, 3.496], [0.0, 4.438, 3.496], [0.0, 6.658, 4.28], [3.844, 0.0, 4.28], [1.922, 3.329, 4.28], [3.844, 6.658, 4.28], [7.687, 0.0, 4.28], [5.766, 3.329, 4.28], [-3.844, 6.658, 4.28], [0.0, 0.0, 4.28], [-1.922, 3.329, 4.28], [3.842, 6.658, 6.629], [7.685, 0.001, 6.629], [5.764, 3.33, 6.629], [7.686, 6.658, 6.629], [11.529, 0.001, 6.63], [9.607, 3.33, 6.629], [-0.002, 6.659, 6.629], [3.842, 0.001, 6.629], [1.92, 3.33, 6.629], [1.92, 5.549, 7.414], [-0.002, 8.878, 7.414], [3.842, 2.22, 7.414], [5.764, 5.549, 7.414], [3.842, 8.878, 7.414], [7.686, 2.22, 7.414], [-1.924, 5.549, 7.414], [-3.845, 8.878, 7.414], [-0.002, 2.22, 7.414], [5.762, 5.549, 9.764], [3.84, 8.877, 9.764], [7.685, 2.22, 9.764], [-1.925, 5.548, 9.764], [-3.847, 8.878, 9.764], [-0.003, 2.22, 9.764], [1.919, 5.548, 9.764], [-0.003, 8.878, 9.764], [3.84, 2.22, 9.764], [3.841, 4.439, 10.554], [1.919, 7.768, 10.555], [5.763, 1.11, 10.555], [7.685, 4.439, 10.554], [5.763, 7.768, 10.555], [9.606, 1.11, 10.555], [-0.003, 4.439, 10.555], [-1.925, 7.768, 10.554], [1.919, 1.11, 10.555], [1.919, 7.769, 2.0], [5.762, 1.111, 2.0], [3.841, 4.44, 2.0], [5.762, 7.769, 2.0], [9.606, 1.111, 2.0], [7.684, 4.44, 2.0], [-1.925, 7.769, 2.0], [1.919, 1.111, 2.0], [-0.003, 4.44, 2.0], [3.84, 4.442, 12.459], [2.827, 4.328, 12.851], [4.446, 3.623, 12.854], [4.247, 5.379, 12.849], [1.918, 7.771, 12.459], [0.904, 7.657, 12.851], [2.523, 6.952, 12.855], [2.325, 8.707, 12.85], [5.762, 1.113, 12.459], [4.749, 0.999, 12.851], [6.368, 0.294, 12.854], [6.169, 2.049, 12.85], [7.684, 4.443, 12.459], [6.67, 4.329, 12.851], [8.29, 3.624, 12.854], [8.091, 5.379, 12.849], [5.762, 7.771, 12.459], [4.748, 7.657, 12.851], [6.368, 6.951, 12.854], [6.169, 8.707, 12.85], [9.606, 1.113, 12.459], [8.592, 1.0, 12.851], [10.211, 0.294, 12.854], [10.012, 2.05, 12.85], [-0.004, 4.443, 12.459], [-1.018, 4.329, 12.851], [0.601, 3.623, 12.855], [0.402, 5.379, 12.85], [-1.926, 7.771, 12.459], [-2.94, 7.657, 12.85], [-1.321, 6.951, 12.854], [-1.519, 8.707, 12.85], [1.918, 1.113, 12.459], [0.904, 0.999, 12.851], [2.524, 0.293, 12.854], [2.325, 2.049, 12.85]], "held_atoms": [0, 1, 2, 3, 4, 5, 6, 7, 8, 9, 10, 11, 12, 13, 14, 15, 16, 17, 54, 55, 56, 57, 58, 59, 60, 61, 62], "kicked_atoms": [36], "direction_of_the_kick": [0, 0, 1], "moves_of_over_0.2_Å_by_the_end_of_the_trial_at_16.5_eV": {"Si 20": [-0.01, 0.11, 0.19], "Si 21": [-0.09, -0.04, 0.18], "Si 30": [-0.02, 0.03, 0.83], "Si 36": [0.86, -0.47, 5.65], "Si 43": [-0.01, 0.01, 0.2], "Si 45": [0.1, 0.1, -0.62], "Si 48": [-0.15, 0.06, -0.63], "Si 49": [-0.01, -0.18, -0.66], "C 63": [0.31, 0.04, -0.6], "H 64": [1.13, -0.87, -0.63], "H 65": [0.65, 1.13, -0.56], "H 66": [-0.85, -0.26, -0.53], "H 68": [0.09, -0.55, -0.04], "H 69": [0.23, 0.14, 0.02], "H 70": [-0.47, -0.1, 0.14], "H 72": [0.23, -0.13, 0.15], "H 73": [0.35, 0.31, 0.0], "H 74": [-0.1, 0.18, 0.01], "C 75": [-0.46, 0.41, -0.64], "H 76": [0.28, -0.37, -0.48], "H 77": [-0.17, 1.65, -0.57], "H 78": [-1.65, 0.19, -0.92], "C 79": [-0.17, -0.38, -0.65], "H 80": [0.21, -1.09, -0.72], "H 81": [0.19, 0.35, -0.56], "H 82": [-1.02, -0.4, -0.64], "C 83": [-0.09, -0.27, 0.03], "H 84": [0.43, 0.69, 0.11], "H 85": [-1.4, -0.28, -0.28], "H 86": [0.44, -1.46, 0.14], "C 87": [-0.24, 0.31, 0.02], "H 88": [1.34, 1.34, -0.21], "H 89": [-1.88, 1.26, -0.07], "H 90": [-0.13, -1.36, 0.25], "C 91": [-0.21, 0.16, 0.03], "H 92": [-0.2, 0.04, -0.01], "H 93": [-0.12, 0.34, 0.19], "H 94": [-0.39, 0.24, -0.05], "C 95": [0.33, 0.05, 0.02], "H 96": [1.76, 1.1, -0.01], "H 97": [-1.14, 0.54, 0.21], "H 98": [0.65, -1.69, -0.26]}}, "run_times": ["r²SCAN relaxation in VASP (99 atoms): 319 s on 32 vCPUs (AMD EPYC).", "single point in VASP (r²SCAN), 5 runs (98 to 99 atoms): 60 to 809 s each on 32 vCPUs (AMD EPYC, Intel Xeon).", "single points of a free atom or molecule in VASP, in several spin states (r²SCAN) (1 atoms): 33 s on 16 vCPUs (AMD EPYC).", "a leg of a r²SCAN trajectory in VASP, 9 runs (99 atoms): 873 to 4,935 s each on 32 vCPUs (AMD EPYC, Intel Xeon).", "single points in VASP (r²SCAN, r²SCAN+rVV10, PBEsol, RPBE), 2 runs (98 to 99 atoms): 133 to 279 s each on 32 vCPUs (AMD EPYC).", "single points of a free atom or molecule in VASP, in several spin states (r²SCAN, r²SCAN+rVV10, PBEsol, RPBE) (1 atoms): 51 s on 16 vCPUs (AMD EPYC).", "r²SCAN single point in VASP, with Bader's charges by critic2 (99 atoms): 153 s on 32 vCPUs (AMD EPYC).", "single points in VASP (r²SCAN, HSE06), 2 runs (98 to 99 atoms): 1,310 to 1,633 s each on 32 vCPUs (AMD EPYC).", "single points of a free atom or molecule in VASP, in several spin states (r²SCAN, HSE06) (1 atoms): 46 s on 16 vCPUs (AMD EPYC)."]}